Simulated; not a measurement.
{"subject": "A step of wet etching: the Si–O bond of Si(OH)₃–OGa(OH)₂(H₂O), attacked in water by water, helped by H₃PO₄, with 3 further water molecules", "context": "The cluster is a free molecule that stands for one site of a silicate of Ga, with no lattice to hold it. A metal starts with at most four neighbours here, fewer than it has in many solids, and so may react far more easily than its film. Its levels include its uptake of water, which is taken to be fast, so they aren't like for like with a nonmetal's. It can take up only the case's own few waters, which it shares with any second metal, so it may still have too few. The etchant is met in hot phosphoric acid. Clusters and etchants are crossed systematically, so this needn't be a workable etch, and one step's rate isn't a film's etch rate.", "cluster_smiles": "[OH][Ga]([OH])(<-[OH2])[O:2][Si:1](O)(O)O", "etchant_smiles": "[OH2:3].OP(O)(O)=O", "numbered_atoms": "1 is the centre, 2 leaves it, and 3 or an atom like it attacks. Protons on N, O, S and halogens are free to move, so the names are of the starting forms.", "total_charge": 0, "method": {"search": "A learned potential (OrbMol-v2), with a correction for the solvent that we fitted to DFT, searched at random for the complexes, intermediates and saddles, with protons passing directly or by way of the other molecules. It kept only paths on which the named etchant breaks the named bond, though a water may bind the centre too, and which leave the cluster's other bonds whole. So an attack by another of the molecules, on another bond or on a capping group may be faster. It also left out structures with a further bridge to a metal, which can be much lower. Most of that search ran on a quicker network that we taught to copy the potential, which then refined the lowest. A second search tried more of the waters on each metal, and other ways of sharing them and their protons, at the minima and saddles of the likelier paths, and a third did so again at those that then seemed to decide the barrier. DFT converged those that seemed clearly lower, and ωB97M-V chose among them. B3LYP-D4 binds each of a metal's ligands about 10 kJ/mol more weakly than ωB97M-V. That, and its liking for H₃O⁺, were then allowed for in choosing those forms, the paths and the side wells. All structures are closed shells, so no path by way of radicals, or of the solid's own electrons and holes, was searched.", "structures_and_vibrations": "B3LYP-D4 in PySCF, in a C-PCM continuum of water with SMD's radii (but at least 2 Å for metals), then converged the lowest candidates, followed each saddle downhill to both its ends by relaxations in short steps, and gave the vibrations, by differences of its forces. Its basis is def2-SVP on H to F, and def2-TZVP on heavier atoms without the main groups' f functions, with diffuse functions on N, chalcogens and halogens. Every structure, vibration and energy here is from DFT or beyond. ", "energies": "Final energies are single points by PySCF, in the def2-TZVPD basis with density fitting, in SMD's continuum of water at 25 °C, with SMD18's radii for Br and I and at least 2 Å for each metal. Elements past Kr have def2's scalar-relativistic core potentials, and there is no other relativity, no spin–orbit coupling and no counterpoise correction. The second continuum is C-PCM, with 1.2 times the van der Waals radii (1.32 Å for H, and at least 2.4 Å for metals) and no surface tensions. The values in a vacuum are on the same structures. There most ions with two or more negative charges don't bind their last electrons, which only the basis holds in. CCSD(T) is a composite estimate of its basis limit in a vacuum, with ωB97M-V's solvation energy added: Hartree–Fock in quadruple zeta, MP2's correlation extrapolated from triple and quadruple zeta (both by PySCF), and Psi4's DLPNO-CCSD(T) less its local MP2 in triple zeta, with its normal cut-offs, but for a tight one on pairs and looser ones on triples. The bases are jun-cc-pV(n+d)Z for H, B to F and Al to Cl, cc-pwCVnZ for the d block, and aug-cc-pwCVnZ less its highest diffuse shell for the heavier p block, with core potentials from Cu on. The d block's outer cores and the heavier p block's d shells are correlated, and other cores are frozen. On 14 small reactions of ours, the local approximation was 0.014 eV (0.6% of their mean size) from canonical CCSD(T) on average, and at most 0.04 eV (3%), and bound every complex a little too weakly.", "charges_and_bond_orders": "Charges, Wiberg's bond orders (both in intrinsic atomic orbitals) and frontier levels are ωB97M-V's in SMD. Atoms are numbered by their lines in that point's own structure, and angles are in degrees.", "free_energies": "A free energy adds to each method's energy the zero-point and thermal terms of a rigid rotor and harmonic oscillator, with Grimme's free-rotor entropy for soft modes, at 1 mol/L. Each state is the lowest arrangement that was found for it, with no symmetry number or entropy of conformers, so values are for one bond. Changes of conformer and of hydrogen bonds, the moves of protons away from an intermediate's centre or within the reactants' and products' complexes, and a metal's uptake of water are all taken to be fast.", "barriers_and_rates": "The barrier is the largest rise in free energy along the path, from the separate reactants, their complex, or any intermediate that is reached before that rise's top. B3LYP-D4, with estimated thermal terms, judges which minima off the path are so reached. But where such a minimum seemed deep enough to raise the barrier, and its way in lay within about 30 kJ/mol of that top, ωB97M-V at 25 °C settles it for all methods. Every method's barrier is along the path that is lowest by ωB97M-V, which needn't be its own lowest. Rates are Eyring's, with no tunnelling or recrossing. The continuum is that of pure water at 25 °C at every temperature, which is a rough stand-in for a hot or concentrated bath, and its own entropy is counted in the energy. Bringing molecules together costs a gas's entropy here, so a barrier from the separate reactants probably grows too fast with temperature, by roughly 15 kJ/mol in 100 K, and these rates give no reliable activation energy."}, "known_errors": "These calculations missed their check against measurements, in every method. On 31 measured rates of molecules in water, ωB97M-V's barriers are 13 kJ/mol (17%) off on average, which is over a hundredfold in rate. It orders 49 of 53 clearly different pairs of molecules' rates rightly, but its differences are about as far off as the measured ones are large. Against 19 etch rates of Si, Ge and their compounds, each taken as one site's barrier, it's 27 kJ/mol (30%) off, and orders only 16 of 21 clear pairs rightly, so it doesn't predict selectivities. Its 22 activation energies are 30 kJ/mol (51%) too low on average. No molecule tested an oxidation, fluoride's attack on Si, or any bond of Si or Ge but Si–O, and nothing tested HfO₂, ZrO₂, a low-k film or any III–V compound but AlN. For Si–O bonds, ωB97M-V's barriers are 13 kJ/mol (19%) too high on average for four methylsiloxanes with H₃O⁺ and OH⁻, but 30 (30%) too low against six etch rates of silica. Water's own path also runs in such a bath, so a barrier above water's doesn't mean that this etchant slows the step. In our own tests, three new searches in place of the one, with an earlier and less thorough way of following them up, moved 102 barriers by 4 kJ/mol (6%) on average, 13 of them by over 10, and by at most 26. Converging and vibrating the structures again in a triple-zeta basis on every atom moved 21 smaller cases' barriers by 1.2 kJ/mol (1.4%) on average, and by at most 4. The forces leave out the grid's response. Adding it, on a finer grid, moved 34 structures' free energies by 0.3 kJ/mol on average (0.4% of a typical barrier), and by at most 3.", "separate_reactants": {"about": "The zero of every level is the cluster alone at 1 mol/L, and the etchant together with its waters at 1 mol/L, each in the continuum. Its metal has taken up no more water there, so the other levels include any that it then binds.", "cluster": {"centre": "Si2", "centre's_charge": 1.95, "centre's_neighbours": [{"atoms": "Si2–O5", "group": "O(Ga), which leaves", "length_ang": 1.601, "bond_order": 0.82, "charge": -1.03, "hydrogen_bonds_accepted": 0}, {"atoms": "Si2–O1", "group": "OH", "length_ang": 1.638, "bond_order": 0.75, "charge": -0.91, "hydrogen_bonds_accepted": 0, "angle_from_the_leaving_atom": 114}, {"atoms": "Si2–O3", "group": "OH", "length_ang": 1.638, "bond_order": 0.75, "charge": -0.91, "hydrogen_bonds_accepted": 0, "angle_from_the_leaving_atom": 115}, {"atoms": "Si2–O4", "group": "OH", "length_ang": 1.662, "bond_order": 0.68, "charge": -0.89, "hydrogen_bonds_accepted": 1, "angle_from_the_leaving_atom": 105}], "highest_filled_eV": -11.0, "lowest_empty_eV": 0.36}, "etchant_with_its_waters": {"molecules": "H₃PO₄ + 4 H₂O", "highest_filled_eV": -11.133}}, "mechanism": "associative: the centre takes a new group, and the bond breaks afterwards", "lowest_path_found": [{"point": "the reactants' complex", "molecules": "GaSiH₈O₇⁺ + H₂PO₄⁻ + 4 H₂O", "free_energy_at_25_C_kJ_per_mol": {"ωB97M-V": -19.3, "PBE0-D3(BJ)": -32.9, "r²SCAN-D4": -34.5, "LC-ωPBE-D3(BJ)": -23.9, "ωB97M-V in C-PCM": -14.8}, "energy_without_thermal_terms_by_ωB97M-V_kJ_per_mol": -101.0, "centre": "Si6", "centre's_charge": 1.93, "centre's_neighbours": [{"atoms": "Si6–O5", "group": "O(Ga), which leaves", "length_ang": 1.607, "bond_order": 0.8, "charge": -1.01, "hydrogen_bonds_accepted": 0}, {"atoms": "Si6–O7", "group": "OH", "length_ang": 1.641, "bond_order": 0.74, "charge": -0.92, "hydrogen_bonds_accepted": 0, "angle_from_the_leaving_atom": 106}, {"atoms": "Si6–O8", "group": "OH", "length_ang": 1.633, "bond_order": 0.76, "charge": -0.94, "hydrogen_bonds_accepted": 0, "angle_from_the_leaving_atom": 115}, {"atoms": "Si6–O9", "group": "OH", "length_ang": 1.657, "bond_order": 0.69, "charge": -0.89, "hydrogen_bonds_accepted": 1, "angle_from_the_leaving_atom": 111}]}, {"point": "saddle 1", "what": "Between the two ends of its descents, Si6–O16 forms, H31 moves from O16 to O11 and H32 moves from O15 to O5.", "unstable_mode_per_cm": "615i", "that_mode_mostly_changes": ["O11–H31", "O16–H31"], "free_energy_at_25_C_kJ_per_mol": {"ωB97M-V": 44.5, "PBE0-D3(BJ)": 50.4, "r²SCAN-D4": 28.4, "LC-ωPBE-D3(BJ)": 48.4, "ωB97M-V in C-PCM": 47.9}, "energy_without_thermal_terms_by_ωB97M-V_kJ_per_mol": -44.4, "centre": "Si6", "centre's_charge": 1.89, "centre's_neighbours": [{"atoms": "Si6–O5", "group": "OH(Ga), which leaves", "length_ang": 1.701, "bond_order": 0.59, "charge": -0.84, "hydrogen_bonds_accepted": 0}, {"atoms": "Si6–O7", "group": "OH", "length_ang": 1.661, "bond_order": 0.75, "charge": -0.9, "hydrogen_bonds_accepted": 0, "angle_from_the_leaving_atom": 123}, {"atoms": "Si6–O8", "group": "OH", "length_ang": 1.733, "bond_order": 0.58, "charge": -0.89, "hydrogen_bonds_accepted": 1, "angle_from_the_leaving_atom": 89}, {"atoms": "Si6–O9", "group": "OH", "length_ang": 1.685, "bond_order": 0.67, "charge": -0.88, "hydrogen_bonds_accepted": 1, "angle_from_the_leaving_atom": 114}, {"atoms": "Si6–O16", "group": "OH₂", "length_ang": 1.872, "bond_order": 0.45, "charge": -0.77, "hydrogen_bonds_accepted": 0, "angle_from_the_leaving_atom": 85}], "other_changing_bonds": [{"atoms": "O5–H32", "length_ang": 1.021, "bond_order": 0.65}, {"atoms": "O11–H31", "length_ang": 1.243, "bond_order": 0.39}, {"atoms": "O15–H32", "length_ang": 1.541, "bond_order": 0.17}, {"atoms": "O16–H31", "length_ang": 1.174, "bond_order": 0.45}]}, {"point": "intermediate 1", "what": "an adduct", "molecules": "GaSiH₁₄O₁₀⁺ + H₂PO₄⁻ + H₂O", "free_energy_at_25_C_kJ_per_mol": {"ωB97M-V": 19.3, "PBE0-D3(BJ)": 28.5, "r²SCAN-D4": 9.6, "LC-ωPBE-D3(BJ)": 25.9, "ωB97M-V in C-PCM": 12.0}, "energy_without_thermal_terms_by_ωB97M-V_kJ_per_mol": -79.0, "centre": "Si6", "centre's_charge": 1.88, "centre's_neighbours": [{"atoms": "Si6–O5", "group": "OH(Ga), which leaves", "length_ang": 1.826, "bond_order": 0.46, "charge": -0.82, "hydrogen_bonds_accepted": 0}, {"atoms": "Si6–O7", "group": "OH", "length_ang": 1.733, "bond_order": 0.63, "charge": -0.95, "hydrogen_bonds_accepted": 0, "angle_from_the_leaving_atom": 177}, {"atoms": "Si6–O8", "group": "OH", "length_ang": 1.696, "bond_order": 0.65, "charge": -0.87, "hydrogen_bonds_accepted": 1, "angle_from_the_leaving_atom": 87}, {"atoms": "Si6–O9", "group": "OH", "length_ang": 1.694, "bond_order": 0.65, "charge": -0.86, "hydrogen_bonds_accepted": 1, "angle_from_the_leaving_atom": 87}, {"atoms": "Si6–O16", "group": "OH", "length_ang": 1.689, "bond_order": 0.66, "charge": -0.87, "hydrogen_bonds_accepted": 1, "angle_from_the_leaving_atom": 86}]}, {"point": "saddle 2", "what": "Between the two ends of its descents, Si6–O5 breaks.", "unstable_mode_per_cm": "144i", "that_mode_mostly_changes": ["O5–Si6"], "free_energy_at_25_C_kJ_per_mol": {"ωB97M-V": 31.5, "PBE0-D3(BJ)": 38.6, "r²SCAN-D4": 25.8, "LC-ωPBE-D3(BJ)": 38.7, "ωB97M-V in C-PCM": 30.7}, "energy_without_thermal_terms_by_ωB97M-V_kJ_per_mol": -54.4, "centre": "Si6", "centre's_charge": 1.91, "centre's_neighbours": [{"atoms": "Si6–O5", "group": "OH(Ga), which leaves", "length_ang": 2.318, "bond_order": 0.21, "charge": -0.86, "hydrogen_bonds_accepted": 0}, {"atoms": "Si6–O7", "group": "OH", "length_ang": 1.666, "bond_order": 0.68, "charge": -0.87, "hydrogen_bonds_accepted": 1, "angle_from_the_leaving_atom": 78}, {"atoms": "Si6–O8", "group": "OH", "length_ang": 1.678, "bond_order": 0.69, "charge": -0.94, "hydrogen_bonds_accepted": 0, "angle_from_the_leaving_atom": 174}, {"atoms": "Si6–O9", "group": "OH", "length_ang": 1.633, "bond_order": 0.78, "charge": -0.92, "hydrogen_bonds_accepted": 0, "angle_from_the_leaving_atom": 83}, {"atoms": "Si6–O17", "group": "OH", "length_ang": 1.672, "bond_order": 0.67, "charge": -0.86, "hydrogen_bonds_accepted": 1, "angle_from_the_leaving_atom": 80}]}, {"point": "the products' complex", "molecules": "GaH₆O₄⁺ + SiH₄O₄ + H₂PO₄⁻ + 3 H₂O", "free_energy_at_25_C_kJ_per_mol": {"ωB97M-V": 0.0, "PBE0-D3(BJ)": -15.3, "r²SCAN-D4": -16.3, "LC-ωPBE-D3(BJ)": -3.9, "ωB97M-V in C-PCM": 7.3}, "energy_without_thermal_terms_by_ωB97M-V_kJ_per_mol": -75.6, "centre": "Si6", "centre's_charge": 1.94, "centre's_neighbours": [{"atoms": "Si6–O5", "group": "OH₂(Ga), which leaves", "length_ang": 4.869, "bond_order": 0, "charge": -0.72, "hydrogen_bonds_accepted": 0}, {"atoms": "Si6–O7", "group": "OH", "length_ang": 1.639, "bond_order": 0.73, "charge": -0.91, "hydrogen_bonds_accepted": 1}, {"atoms": "Si6–O8", "group": "OH", "length_ang": 1.632, "bond_order": 0.75, "charge": -0.91, "hydrogen_bonds_accepted": 1}, {"atoms": "Si6–O9", "group": "OH", "length_ang": 1.637, "bond_order": 0.74, "charge": -0.92, "hydrogen_bonds_accepted": 0}, {"atoms": "Si6–O16", "group": "OH", "length_ang": 1.631, "bond_order": 0.77, "charge": -0.94, "hydrogen_bonds_accepted": 0}]}], "barrier": {"at_25_C_kJ_per_mol": {"ωB97M-V": 63.8, "PBE0-D3(BJ)": 83.3, "r²SCAN-D4": 62.9, "LC-ωPBE-D3(BJ)": 72.3, "ωB97M-V in C-PCM": 62.7}, "range_over_the_methods_kJ_per_mol": 20.6, "that_range_as_percent_of_ωB97M-V's_barrier": 32, "by_ωB97M-V_it_runs": "from the reactants' complex to saddle 1", "its_parts_by_ωB97M-V_kJ_per_mol": {"energy_in_a_vacuum": 94.6, "the_continuum": -38.0, "zero_point_energy": 1.0, "thermal_enthalpy": -4.3, "minus_T_times_entropy": 10.5}, "the_same_rise_by_the_structures'_B3LYP-D4_kJ_per_mol": 95.5}, "rates": [{"celsius": 25, "barrier_by_ωB97M-V_kJ_per_mol": 63.8, "log10_of_the_rate_per_second_with_1_mol_per_L_of_etchant": {"ωB97M-V": 1.6, "PBE0-D3(BJ)": -1.8, "r²SCAN-D4": 1.8, "LC-ωPBE-D3(BJ)": 0.1, "ωB97M-V in C-PCM": 1.8}}, {"celsius": 80, "barrier_by_ωB97M-V_kJ_per_mol": 65.1, "log10_of_the_rate_per_second_with_1_mol_per_L_of_etchant": {"ωB97M-V": 3.2, "PBE0-D3(BJ)": 0.4, "r²SCAN-D4": 3.4, "LC-ωPBE-D3(BJ)": 2.0, "ωB97M-V in C-PCM": 3.4}}, {"celsius": 160, "barrier_by_ωB97M-V_kJ_per_mol": 80.6, "log10_of_the_rate_per_second_with_1_mol_per_L_of_etchant": {"ωB97M-V": 3.2, "PBE0-D3(BJ)": 2.5, "r²SCAN-D4": 5.0, "LC-ωPBE-D3(BJ)": 2.8, "ωB97M-V in C-PCM": 2.8}}], "another_path": {"mechanism": "associative: the centre takes a new group, and the bond breaks afterwards", "points": ["the reactants' complex", {"point": "saddle 3", "what": "Between the two ends of its descents, Si6–O16 forms and H32 moves from O15 to O5.", "unstable_mode_per_cm": "106i", "that_mode_mostly_changes": ["Si6–O16"], "free_energy_at_25_C_kJ_per_mol": {"ωB97M-V": 42.2, "PBE0-D3(BJ)": 50.4, "r²SCAN-D4": 29.6, "LC-ωPBE-D3(BJ)": 49.5, "ωB97M-V in C-PCM": 45.3}, "energy_without_thermal_terms_by_ωB97M-V_kJ_per_mol": -50.8, "note": "By ωB97M-V, with the thermal terms, it lies under a neighbouring minimum, and so is no barrier from that side.", "centre": "Si6", "centre's_charge": 1.9, "centre's_neighbours": [{"atoms": "Si6–O5", "group": "OH(Ga), which leaves", "length_ang": 1.661, "bond_order": 0.65, "charge": -0.87, "hydrogen_bonds_accepted": 0}, {"atoms": "Si6–O7", "group": "OH", "length_ang": 1.646, "bond_order": 0.77, "charge": -0.9, "hydrogen_bonds_accepted": 0, "angle_from_the_leaving_atom": 118}, {"atoms": "Si6–O8", "group": "OH", "length_ang": 1.701, "bond_order": 0.63, "charge": -0.88, "hydrogen_bonds_accepted": 1, "angle_from_the_leaving_atom": 95}, {"atoms": "Si6–O9", "group": "OH", "length_ang": 1.661, "bond_order": 0.7, "charge": -0.88, "hydrogen_bonds_accepted": 1, "angle_from_the_leaving_atom": 114}, {"atoms": "Si6–O16", "group": "OH₂", "length_ang": 2.165, "bond_order": 0.27, "charge": -0.73, "hydrogen_bonds_accepted": 0, "angle_from_the_leaving_atom": 84}], "other_changing_bonds": [{"atoms": "O5–H32", "length_ang": 1.091, "bond_order": 0.53}, {"atoms": "O15–H32", "length_ang": 1.357, "bond_order": 0.29}]}, {"point": "intermediate 2", "what": "an adduct", "molecules": "GaSiH₁₂O₉⁺ + H₂PO₄⁻ + 2 H₂O", "free_energy_at_25_C_kJ_per_mol": {"ωB97M-V": 45.2, "PBE0-D3(BJ)": 46.3, "r²SCAN-D4": 33.1, "LC-ωPBE-D3(BJ)": 46.4, "ωB97M-V in C-PCM": 49.1}, "energy_without_thermal_terms_by_ωB97M-V_kJ_per_mol": -46.8, "centre": "Si6", "centre's_charge": 1.89, "centre's_neighbours": [{"atoms": "Si6–O5", "group": "OH(Ga), which leaves", "length_ang": 1.728, "bond_order": 0.57, "charge": -0.82, "hydrogen_bonds_accepted": 0}, {"atoms": "Si6–O7", "group": "OH", "length_ang": 1.662, "bond_order": 0.72, "charge": -0.92, "hydrogen_bonds_accepted": 0, "angle_from_the_leaving_atom": 117}, {"atoms": "Si6–O8", "group": "OH", "length_ang": 1.74, "bond_order": 0.59, "charge": -0.89, "hydrogen_bonds_accepted": 1, "angle_from_the_leaving_atom": 92}, {"atoms": "Si6–O9", "group": "OH", "length_ang": 1.663, "bond_order": 0.73, "charge": -0.91, "hydrogen_bonds_accepted": 0, "angle_from_the_leaving_atom": 116}, {"atoms": "Si6–O16", "group": "OH₂", "length_ang": 1.856, "bond_order": 0.43, "charge": -0.72, "hydrogen_bonds_accepted": 0, "angle_from_the_leaving_atom": 89}]}, {"point": "saddle 4", "what": "Between the two ends of its descents, H31 moves from O16 to O11.", "unstable_mode_per_cm": "616i", "that_mode_mostly_changes": ["O11–H31", "O16–H31"], "free_energy_at_25_C_kJ_per_mol": {"ωB97M-V": 39.2, "PBE0-D3(BJ)": 43.8, "r²SCAN-D4": 22.4, "LC-ωPBE-D3(BJ)": 41.6, "ωB97M-V in C-PCM": 42.3}, "energy_without_thermal_terms_by_ωB97M-V_kJ_per_mol": -50.0, "note": "By ωB97M-V, with the thermal terms, it lies under a neighbouring minimum, and so is no barrier from that side.", "centre": "Si6", "centre's_charge": 1.89, "centre's_neighbours": [{"atoms": "Si6–O5", "group": "OH(Ga), which leaves", "length_ang": 1.701, "bond_order": 0.59, "charge": -0.84, "hydrogen_bonds_accepted": 0}, {"atoms": "Si6–O7", "group": "OH", "length_ang": 1.746, "bond_order": 0.57, "charge": -0.89, "hydrogen_bonds_accepted": 1, "angle_from_the_leaving_atom": 89}, {"atoms": "Si6–O8", "group": "OH", "length_ang": 1.684, "bond_order": 0.67, "charge": -0.88, "hydrogen_bonds_accepted": 1, "angle_from_the_leaving_atom": 113}, {"atoms": "Si6–O9", "group": "OH", "length_ang": 1.664, "bond_order": 0.75, "charge": -0.9, "hydrogen_bonds_accepted": 0, "angle_from_the_leaving_atom": 123}, {"atoms": "Si6–O16", "group": "OH₂", "length_ang": 1.854, "bond_order": 0.46, "charge": -0.77, "hydrogen_bonds_accepted": 0, "angle_from_the_leaving_atom": 88}], "other_changing_bonds": [{"atoms": "O11–H31", "length_ang": 1.238, "bond_order": 0.4}, {"atoms": "O16–H31", "length_ang": 1.181, "bond_order": 0.44}], "other_imaginary_modes_counted_as_real_per_cm": ["43i"]}, "intermediate 1", "saddle 2", "the products' complex"], "barrier_at_25_C_kJ_per_mol": {"ωB97M-V": 64.5, "PBE0-D3(BJ)": 83.3, "r²SCAN-D4": 67.7, "LC-ωPBE-D3(BJ)": 73.4, "ωB97M-V in C-PCM": 64.0}}, "net_reaction": {"about": "That bond's reaction with the neutral reagent, between separate molecules in the continuum with no explicit water, each at 1 mol/L but for water, which is pure. Against eight measured equilibria, ωB97M-V's net reactions are 28 kJ/mol (109%) too favourable for the four in which HF replaces a borate's OH, and 6 (47%) off on average for the rest.", "smiles": "O + O[Si](O)(O)[O][Ga]([OH])([OH])<-[OH2] >> O[Si](O)(O)O + [OH][Ga]([OH])([OH])<-[OH2]", "free_energy_at_25_C_kJ_per_mol": {"ωB97M-V": 10.3, "PBE0-D3(BJ)": 12.4, "r²SCAN-D4": 11.9, "LC-ωPBE-D3(BJ)": 12.1, "CCSD(T)": 10.4, "ωB97M-V in C-PCM": 16.5}, "energy_without_thermal_terms_by_ωB97M-V_kJ_per_mol": 36.3}, "other_saddles_or_held_points": {"about": "These are the structures' own B3LYP-D4 energies, with no thermal terms, above the reactants' complex. None is on the paths above.", "list": [{"between": ["the reactants' complex", "an adduct"], "is_a_saddle": true, "energy_kJ_per_mol": 75.5, "changing_bonds_ang": ["Si–O 2.31"]}, {"between": ["intermediate 2", "an adduct"], "is_a_saddle": true, "energy_kJ_per_mol": 88.3, "changing_bonds_ang": ["O–H 1.16", "O–H 1.25"]}, {"between": ["an adduct", "an adduct"], "is_a_saddle": true, "energy_kJ_per_mol": 97.5, "changing_bonds_ang": ["O–H 1.22", "Si–O 1.87", "O–H 1.19"]}, {"between": ["intermediate 1", "an adduct"], "is_a_saddle": true, "energy_kJ_per_mol": 99.2, "changing_bonds_ang": ["O–H 1.21", "O–H 1.22"]}, {"between": ["intermediate 1", "an adduct"], "is_a_saddle": true, "energy_kJ_per_mol": 104.7, "changing_bonds_ang": ["O–H 1.23", "O–H 1.07", "O–H 1.19", "O–H 1.41"]}]}, "starts_in_the_search": 8882, "doubts": ["Some of these results are doubtful; see the notes after them."], "series": ["Si(OH)₃ bound to a metal through O, in which what changes is the group that leaves", "Si(OH)₃–OGa(OH)₂(H₂O) with each etchant"], "structures_ang": {"the separate cluster": ["O 2.175 2.097 0.348", "Si 1.292 0.785 0.771", "O 1.664 0.654 2.360", "O 1.770 -0.565 -0.073", "O -0.274 0.920 0.463", "Ga -1.566 0.011 -0.479", "O -2.852 -0.854 0.489", "O -2.176 1.030 -1.864", "O -0.407 -1.412 -1.295", "H 2.099 2.431 -0.558", "H 1.258 -0.062 2.871", "H 2.695 -0.855 -0.067", "H -2.488 -1.242 1.300", "H -3.017 0.698 -2.213", "H 0.519 -1.312 -0.933", "H -0.692 -2.325 -1.120"], "the reactants' complex": ["O 0.146 -0.925 -1.392", "Ga 1.619 0.058 -0.643", "O 1.384 1.780 -1.414", "O 3.180 -0.780 -1.084", "O 1.483 0.172 1.163", "Si 0.444 -0.116 2.355", "O 1.338 -0.626 3.633", "O -0.418 1.186 2.834", "O -0.674 -1.253 1.902", "O 0.176 -3.085 0.107", "O -2.010 0.463 -1.355", "P -2.648 0.911 -0.058", "O -2.940 -0.354 0.860", "O -1.927 1.972 0.727", "O -4.114 1.475 -0.348", "O 0.261 3.428 0.186", "O 2.853 -3.250 0.062", "O -0.515 1.802 -3.166", "H 0.034 -1.807 -0.927", "H 0.705 1.800 -2.177", "H 3.334 -0.812 -2.041", "H -0.816 2.703 -3.361", "H 0.879 -0.817 4.464", "H -1.033 1.550 2.148", "H -0.368 -2.001 1.327", "H 3.062 -2.402 -0.407", "H 1.157 -3.268 0.106", "H -0.742 -0.421 -1.357", "H -4.639 0.938 -0.967", "H 1.013 2.461 -0.738", "H 0.709 3.503 1.043", "H -1.194 1.417 -2.555", "H -0.577 2.926 0.374", "H -0.273 -3.925 -0.073", "H -2.113 -0.750 1.268", "H 3.224 -3.950 -0.496"], "saddle 1": ["O -0.384 -0.097 1.905", "Ga -0.674 1.442 0.610", "O -1.016 2.752 -0.907", "O -1.140 2.716 1.888", "O -0.107 0.240 -0.917", "Si -1.028 -0.592 -2.080", "O -0.456 -0.980 -3.590", "O -1.665 0.929 -2.612", "O -2.538 -1.101 -1.532", "O -2.616 0.718 0.446", "O 0.994 -2.153 0.700", "P 2.420 -1.526 0.571", "O 3.049 -1.271 1.909", "O 3.359 -2.630 -0.145", "O 2.322 -0.315 -0.363", "O -0.239 -2.138 -1.377", "O 1.338 1.914 0.715", "O 1.786 0.702 3.239", "H -0.010 -0.910 1.473", "H -1.353 2.191 -1.679", "H -1.306 2.305 2.748", "H -1.701 3.410 -0.703", "H 0.055 -1.799 -3.659", "H -2.441 0.903 -3.188", "H -2.561 -1.987 -1.140", "H -2.781 0.028 -0.250", "H -3.262 1.427 0.289", "H -0.411 -3.011 -1.758", "H 0.314 0.171 2.565", "H 3.086 -2.846 -1.052", "H 0.344 -2.193 -0.359", "H 0.859 -0.057 -0.773", "H 1.596 1.914 1.660", "H 1.880 1.171 0.322", "H 2.344 -0.027 2.851", "H 1.943 0.697 4.194"], "intermediate 1": ["O 0.000 -0.511 2.055", "Ga -0.341 1.106 0.883", "O -0.686 2.619 -0.473", "O -0.501 2.264 2.368", "O -0.188 -0.069 -0.710", "Si -1.190 -0.470 -2.183", "O -2.070 -0.920 -3.606", "O -1.049 1.166 -2.609", "O -2.434 -0.863 -1.103", "O -2.346 0.707 0.929", "O 1.770 -2.938 -1.107", "P 2.505 -1.981 -0.067", "O 1.938 -2.123 1.315", "O 3.983 -2.594 0.004", "O 2.517 -0.581 -0.646", "O 0.013 -1.592 -2.566", "O 1.680 1.468 0.701", "O 0.419 0.809 4.380", "H 0.746 -1.121 1.761", "H -0.870 2.209 -1.371", "H -0.260 0.690 5.061", "H -1.447 3.179 -0.253", "H -2.890 -0.437 -3.776", "H -1.483 1.423 -3.436", "H -3.257 -1.155 -1.521", "H -2.634 0.328 1.775", "H -2.545 0.026 0.214", "H -0.147 -2.048 -3.405", "H 0.200 -0.228 2.985", "H 4.466 -2.572 -0.840", "H 1.086 -2.462 -1.668", "H 0.769 -0.230 -0.871", "H 2.095 1.582 1.572", "H 2.158 0.703 0.248", "H 0.057 1.501 3.754", "H -0.066 3.114 2.205"], "saddle 2": ["O -3.628 1.096 -0.055", "Ga -1.839 0.668 0.049", "O -0.840 1.597 1.448", "O -2.334 -0.782 1.433", "O -0.891 -0.553 -0.972", "Si 1.049 -0.355 -2.225", "O -0.008 0.626 -3.058", "O 2.368 -0.110 -3.233", "O 0.933 -1.983 -2.273", "O -0.436 -3.271 -0.271", "O -0.258 -2.168 2.190", "P 0.960 -1.319 2.470", "O 0.692 0.110 2.861", "O 1.762 -2.090 3.620", "O 1.982 -1.382 1.254", "O 0.459 3.609 0.193", "O 1.588 0.275 -0.772", "O -1.305 2.151 -1.309", "H -3.762 1.835 -0.665", "H -0.235 0.999 2.016", "H -1.557 -1.327 1.777", "H -2.807 -0.446 2.211", "H 0.382 1.036 -3.847", "H 3.110 -0.722 -3.126", "H 0.414 -2.475 -1.598", "H -0.358 -2.982 0.673", "H -1.216 -3.842 -0.320", "H 1.408 3.502 0.018", "H -0.293 2.360 1.130", "H 2.567 -1.636 3.921", "H 0.341 4.537 0.450", "H -0.966 -1.466 -0.641", "H 2.430 0.750 -0.852", "H 1.788 -0.742 0.509", "H -0.841 1.698 -2.065", "H -0.661 2.802 -0.943"], "the products' complex": ["O 1.916 -0.548 2.276", "Ga 0.452 -1.650 2.197", "O 0.458 -2.990 3.429", "O 0.385 -2.354 0.417", "O -1.161 -0.614 2.322", "Si 1.937 1.416 -0.839", "O 0.824 0.805 -1.875", "O 2.749 0.240 -0.052", "O 3.072 2.187 -1.732", "O -1.041 1.880 1.475", "O -2.920 -1.106 0.515", "P -2.430 -0.561 -0.797", "O -3.382 -1.008 -2.003", "O -2.543 1.025 -0.717", "O -1.038 -0.971 -1.220", "O 1.274 2.486 0.198", "O 2.659 -2.366 -0.833", "O -1.337 2.350 -2.597", "H 1.903 0.072 3.020", "H -0.318 -3.565 3.349", "H -0.203 -1.827 -0.226", "H 1.289 -2.444 -0.039", "H 0.160 0.119 -1.583", "H 2.450 0.002 0.882", "H 2.785 2.853 -2.374", "H -1.680 1.735 0.741", "H -1.416 2.586 2.025", "H -1.898 -0.888 1.665", "H -4.324 -0.809 -1.867", "H -1.036 0.366 2.132", "H -0.469 1.890 -2.511", "H 0.432 2.271 0.672", "H 3.374 -2.866 -0.410", "H 2.852 -1.415 -0.645", "H -1.643 2.160 -3.498", "H -2.132 1.535 -1.496"], "saddle 3": ["O -0.395 -0.204 1.967", "Ga -0.706 1.336 0.680", "O -1.010 2.713 -0.801", "O -1.209 2.582 1.971", "O -0.160 0.132 -0.837", "Si -1.024 -0.503 -2.105", "O -0.197 -1.131 -3.381", "O -1.496 1.006 -2.732", "O -2.551 -1.020 -1.702", "O -2.657 0.627 0.473", "O 1.023 -2.168 0.897", "P 2.391 -1.540 0.595", "O 3.179 -1.132 1.812", "O 3.308 -2.658 -0.138", "O 2.190 -0.387 -0.424", "O -0.461 -2.411 -1.253", "O 1.288 1.858 0.783", "O 1.851 0.748 3.199", "H 0.055 -1.002 1.544", "H -1.276 2.228 -1.638", "H -1.459 2.147 2.798", "H -1.716 3.348 -0.598", "H -0.156 -0.545 -4.153", "H -2.276 1.039 -3.305", "H -2.604 -1.935 -1.384", "H -2.848 0.011 -0.277", "H -3.309 1.344 0.414", "H 0.034 -2.969 -1.873", "H 0.256 0.093 2.650", "H 2.918 -2.999 -0.960", "H 0.097 -2.362 -0.411", "H 0.882 -0.164 -0.712", "H 1.572 1.755 1.725", "H 1.829 1.174 0.308", "H 2.433 0.045 2.794", "H 2.205 0.944 4.078"], "intermediate 2": ["O -1.636 -0.348 2.487", "Ga -0.967 1.175 1.667", "O -2.775 1.653 0.747", "O -0.748 2.889 2.279", "O -0.218 0.713 -0.097", "Si -0.285 1.439 -1.664", "O -1.481 0.901 -2.684", "O -1.282 2.745 -1.092", "O 1.029 2.367 -2.086", "O -0.464 -2.290 -2.351", "O 0.236 -3.411 -0.048", "P 0.777 -2.630 1.108", "O -0.261 -2.497 2.291", "O 1.938 -3.538 1.741", "O 1.334 -1.248 0.782", "O 0.700 0.008 -2.318", "O 3.000 -0.497 -1.183", "O 0.876 0.696 2.482", "H -2.560 -0.524 2.256", "H -2.459 2.155 -0.061", "H -1.526 3.436 2.101", "H -3.281 0.889 0.422", "H -2.286 1.438 -2.663", "H -0.851 3.438 -0.571", "H 0.941 3.318 -1.931", "H -0.198 -2.737 -1.498", "H -0.139 -2.863 -3.061", "H 0.240 -0.902 -2.358", "H -0.810 -1.628 2.338", "H 2.373 -3.146 2.517", "H 1.634 -0.142 -1.967", "H 0.368 -0.089 0.035", "H 3.480 -1.232 -1.594", "H 2.529 -0.887 -0.404", "H 1.251 -0.072 1.962", "H 1.522 1.419 2.417"], "saddle 4": ["O -0.397 -1.171 3.697", "Ga -0.443 1.400 0.839", "O -2.129 1.709 -0.323", "O -1.161 2.376 2.254", "O 0.447 0.399 -0.691", "Si 0.049 0.299 -2.342", "O 0.273 2.026 -2.465", "O -1.604 0.443 -2.625", "O 1.169 -0.083 -3.512", "O 0.464 2.994 -0.073", "O -0.246 -2.514 0.086", "P 1.132 -2.607 0.818", "O 0.980 -2.991 2.260", "O 1.951 -3.820 0.132", "O 1.902 -1.310 0.547", "O -0.166 -1.529 -2.122", "O 1.280 0.893 1.859", "O -1.334 -0.321 1.385", "H 0.125 -1.896 3.257", "H -2.116 1.289 -1.226", "H -0.519 3.012 2.601", "H -1.074 -1.102 0.834", "H -0.197 2.476 -3.180", "H -2.317 2.651 -0.464", "H 1.586 0.691 -3.918", "H 0.424 2.793 -1.065", "H -0.002 3.834 0.070", "H 0.360 -2.084 -2.717", "H -1.023 -1.620 4.285", "H 2.178 -3.659 -0.800", "H -0.212 -2.034 -1.055", "H 1.042 -0.331 -0.306", "H 1.090 0.756 2.802", "H 1.640 0.020 1.521", "H -1.075 -0.587 2.321", "H -2.078 -0.401 -2.686"]}, "notes_on_the_results": {"doubts": ["The structures' own method gives a barrier 32 kJ/mol higher, so ωB97M-V's own saddle may lie elsewhere."]}, "run_times": ["search by a learned potential (OrbMol-v2) plus a model of solvation (36 atoms): 1,106 s on 32 vCPUs (AMD EPYC).", "convergence of saddles, with the descents to their ends, by B3LYP-D4 in C-PCM water, in PySCF, 16 runs (36 atoms): 307 to 2,694 s each on 16 vCPUs (AMD EPYC, Intel Xeon).", "relaxation of the lowest candidates by B3LYP-D4 in C-PCM water, in PySCF, 9 runs (36 atoms): 646 to 2,545 s each on 16 vCPUs (AMD EPYC, Intel Xeon).", "search by a learned potential (OrbMol-v2) plus a model of solvation, 5 runs (16 to 36 atoms): 188 to 2,535 s each on 16 vCPUs (AMD EPYC, Intel Xeon).", "vibrations by B3LYP-D4 in C-PCM water, in PySCF, 20 runs (36 atoms): 920 to 2,152 s each on 32 vCPUs (AMD EPYC, Intel Xeon).", "def2-TZVPD single points in PySCF, in four functionals in SMD water, and in ωB97M-V also in C-PCM and a vacuum, 19 runs (36 atoms): 753 to 1,646 s each on 16 vCPUs (AMD EPYC, Intel Xeon).", "relaxation of the lowest candidates by B3LYP-D4 in C-PCM water, in PySCF, 3 runs (16 to 20 atoms): 146 to 218 s each on 8 vCPUs (AMD EPYC).", "vibrations by B3LYP-D4 in C-PCM water, in PySCF, 3 runs (16 to 20 atoms): 233 to 352 s each on 16 vCPUs (AMD EPYC, Intel Xeon).", "def2-TZVPD single points in PySCF, in four functionals in SMD water, and in ωB97M-V also in C-PCM and a vacuum, 6 runs (3 to 20 atoms): 18 to 464 s each on 4 vCPUs (AMD EPYC, Intel Xeon).", "search by a learned potential (OrbMol-v2) plus a model of solvation, 3 runs (3 to 10 atoms): 10 to 220 s each on 4 vCPUs (AMD EPYC).", "relaxation of the lowest candidates by B3LYP-D4 in C-PCM water, in PySCF, 3 runs (3 to 10 atoms): 17 to 134 s each on 4 vCPUs (AMD EPYC).", "vibrations by B3LYP-D4 in C-PCM water, in PySCF, 3 runs (3 to 10 atoms): 7 to 166 s each on 4 vCPUs (AMD EPYC)."]}